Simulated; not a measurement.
{"formula": "FeCoP6", "space_group": "C2/m", "property": "magnetic moments under pressure", "method": {"name": "r²SCAN, from cells of slightly less and more volume with the shape and atoms relaxed, at 0 K", "program": "dft", "known_error": "In our tests of r²SCAN on three strongly magnetic metals, the net moment's fall with pressure was within 12% of the measured one in two of them, but three times too small in YFe₂, and in 29 crystals whose d ln m/d ln V was 1 or more, another meta-GGA found no magnetic order in half, and typically differed by a factor of two in the rest."}, "notes": ["The remaining notes are on the crystal's structure and ground state.", "r²SCAN puts the magnetic metals Cr, Fe and Co too low in energy beside many of their compounds, so one that has been made can seem unstable, most of all where that element is among its competing phases.", "r²SCAN can give a metal moments that are too large, or that the real one lacks, and can choose the wrong order."], "caution": "The crystal's structure or ground state is in some doubt; see the notes after the results.", "values": {"log_moment_slope_with_log_volume": 2.32, "hydrostatic_bulk_modulus_GPa": 146}, "structure": {"cell": {"a": 10.89, "b": 7.73, "c": 7.731, "beta": 134.72}, "sites": [["Fe", "4e", 0.25, 0.25, 0], ["Co", "4f", 0.25, 0.25, 0.5], ["P", "4i", 0.1465, 0, 0.7924], ["P", "4i", 0.1526, 0, 0.5079], ["P", "8j", -0.0009, 0.3547, 0.649], ["P", "8j", 0.1451, 0.1497, 0.1462]], "relaxed_in": "r²SCAN", "starting_structure": "a calculated one from the Alexandria database"}, "ground_state": {"method": "r²SCAN", "program": "dft", "energy_above_hull_meV_per_atom": 47, "magnetic_order": "antiferromagnetic", "kind_of_order_is_decided_in_this_method": false}, "notes_on_the_results": {"notes": ["With 2% less and more volume (steps of 0.02 in ln V), and the shape and atoms relaxed, in the same magnetic order, the pressure changes by +3.06 and −2.79 GPa, which is a bulk modulus of 146 GPa. Each 1% of volume changes a by 0.33%, b by 0.33% and c by 0.33%, and the angles too.", "The integral of the spin density's size, which is 0.16 μB per atom, changes by −4.68% when squeezed and by +4.62% when stretched, so d ln m/d ln V is 2.32.", "The remaining notes are on the crystal's structure and ground state.", "The magnetic order is undecided, since the lowest states are too close to rank with confidence.", "The ground state's bands, in r²SCAN, touch or overlap only slightly, and that functional can close a real gap."]}, "run_times": {"this_property": ["r²SCAN relaxation in a fixed cell, 7 runs (32 atoms, 200 k-points, spin-polarised): from 54 s to 3.9 min (both of those: 4 steps) on 16 vCPUs, summing to 16 min."]}}